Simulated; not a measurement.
{"material": "amorphous Ge₄₁As₂₅Se₃₄", "family": "selector and phase-change alloys", "design": {"base": "Ge", "second": "As", "second_percent": 25, "third": "Se", "third_percent": 34, "fourth": null, "fourth_percent": 0}, "nominal_atomic_percent": {"As": 25.0, "Ge": 41.0, "Se": 34.0}, "method": "One cell of this glass, which learned potentials quenched from the melt and DFT then relaxed. One cell's values scatter about the glass's. The melts were cooled under a load, which was chosen to bring six trial glasses near their measured densities. So fast a quench leaves more disorder than a real glass has, and the composition may really crystallise or unmix. VASP then calculated the cells in r²SCAN+rVV10 at one k-point, without spin. A learned potential proposes how the ions follow a strain or a field, and directions in which it slides are pinned. That can leave one cell's modulus a fifth too high. The moduli are Voigt's averages, an upper bound. Neighbours are counted within 0.4 Å of the sum of their covalent radii but not across four-membered rings, and their means are over the atoms. The mean bond length averages each kind of bond's median. The formation energy is from the elements' crystals and molecules, with no correction. The electrons' responses are plain r²SCAN's. The spectrum is of independent electrons on a finer mesh, with the empty bands raised by HSE06's shift. Tauc's line is fitted where α is 100,000 to 400,000 per cm. The index is at 1550 nm, from that spectrum alone. The index leaves out the defects' absorption, below the Tauc gap or under 0.25 eV in r²SCAN. A nearly gapless cell's index can be a fifth from the others'.", "check_against_measurements": {"summary": "Against measurements on chalcogenide films and glasses, this method's mean error, and its root-mean-square error in a change, were: density 3% low and 4% (32 cases, and 1 with no value); Young's modulus 14% low and 20% (32 cases); index 7% high and 11% (18 cases); dielectric constant κ 4% high and 24% (8 cases, and 2 with no value); Tauc gap 22% low and 29% (27 cases). Over amorphous materials of all sorts, they were 1% high and 2% for 50 bond lengths, and 1% high and 13% for 53 coordination numbers. Between like materials the Tauc gap did no better than predicting no change. There were too few cases to judge dielectric constant κ. No formation energy or thermal conductivity was compared.", "properties": {"density": {"bar": "met", "least_change_taken_as_resolved": "10%"}, "Young's modulus": {"bar": "missed, with an error in a change of 20%, against a bar of 13% and 44% for predicting no change", "least_change_taken_as_resolved": "22%"}, "refractive index": {"bar": "missed, with an error in a change of 11%, against a bar of 3.5% and 22% for predicting no change", "least_change_taken_as_resolved": "13%"}, "mean bond length": {"bar": "missed, with an error in a change of 2.7% among films, against a bar of 2% and 22% for predicting no change", "least_change_taken_as_resolved": "4%"}, "mean coordination number": {"bar": "missed, with an error in a change of 13% (15% among films), against a bar of 10% and 69% for predicting no change", "least_change_taken_as_resolved": "17%"}}, "failed": {"Tauc gap, between like materials": "an error in a change of 29%, against a bar of 9% and 24% for predicting no change"}}, "atoms_in_the_cell": {"As": 26, "Ge": 42, "Se": 35}, "density_g_per_cm3": 4.793, "youngs_modulus_gpa": 33.346, "mean_coordination": 3.029, "mean_bond_length_angstrom": 2.454, "formation_energy_ev_per_atom": -0.037, "bulk_modulus_gpa": 26.504, "shear_modulus_gpa": 12.922, "failures": [], "structure_from_the_learned_potential": {"cubic_cell_side_angstrom": 14.002, "positions_angstrom": {"As": [[10.545, 4.098, 9.832], [2.637, 0.122, 10.539], [2.414, 13.748, 4.623], [8.174, 13.093, 3.505], [8.963, 7.478, 6.917], [13.573, 1.833, 5.384], [5.312, 1.753, 2.09], [1.056, 0.557, 1.844], [6.674, 7.655, 3.463], [0.55, 4.406, 7.928], [8.389, 9.396, 11.602], [9.287, 2.466, 1.074], [3.86, 6.271, 8.614], [11.035, 13.173, 1.157], [2.0, 1.36, 8.46], [7.548, 5.528, 7.424], [5.392, 6.543, 6.692], [7.351, 7.791, 1.106], [7.702, 5.839, 9.897], [12.366, 7.232, 5.981], [9.661, 10.538, 13.372], [13.052, 4.228, 5.922], [6.44, 13.123, 10.339], [10.949, 1.243, 2.415], [13.032, 4.687, 12.132], [5.86, 9.424, 8.844]], "Ge": [[3.308, 10.438, 8.234], [1.74, 9.34, 4.286], [7.355, 9.395, 6.851], [9.751, 1.8, 9.531], [7.537, 0.763, 1.727], [2.574, 13.433, 7.032], [11.815, 6.851, 11.851], [4.974, 11.936, 11.881], [7.603, 10.969, 9.823], [9.565, 0.884, 4.462], [11.536, 11.478, 2.993], [9.895, 8.421, 1.08], [8.354, 3.944, 2.818], [11.216, 1.546, 6.158], [5.653, 7.252, 9.994], [4.25, 3.991, 9.399], [11.909, 10.536, 12.282], [3.726, 1.526, 12.418], [6.061, 4.082, 1.877], [4.287, 12.337, 3.542], [6.493, 10.044, 4.458], [2.952, 11.601, 10.554], [2.577, 6.491, 2.356], [4.91, 5.9, 3.134], [0.693, 4.11, 13.971], [0.772, 11.803, 4.98], [13.757, 12.265, 12.627], [1.038, 5.68, 4.227], [0.515, 0.469, 11.746], [0.418, 6.851, 7.403], [6.125, 9.816, 12.575], [13.002, 3.777, 9.839], [6.161, 2.431, 12.309], [13.489, 12.848, 0.969], [13.331, 1.999, 2.886], [10.588, 3.807, 12.452], [8.919, 7.356, 4.448], [7.61, 0.331, 12.137], [6.552, 3.633, 10.173], [1.472, 1.749, 13.668], [12.48, 9.062, 8.946], [5.467, 1.762, 4.649]], "Se": [[4.243, 13.343, 13.654], [4.607, 12.518, 7.822], [2.589, 5.549, 0.143], [4.779, 7.874, 12.121], [10.708, 0.19, 8.027], [4.039, 2.315, 7.714], [9.911, 0.557, 11.591], [13.035, 1.376, 10.136], [10.728, 3.818, 6.622], [7.521, 2.025, 8.685], [11.153, 7.179, 9.553], [0.867, 11.802, 7.443], [7.706, 13.05, 0.124], [7.959, 2.698, 4.897], [0.726, 8.312, 9.249], [6.284, 13.353, 4.989], [4.063, 10.336, 5.079], [13.389, 7.536, 3.84], [13.169, 8.533, 12.736], [9.836, 6.228, 12.92], [6.236, 9.901, 0.926], [4.698, 4.729, 5.212], [12.448, 12.689, 4.873], [12.096, 9.528, 6.652], [2.45, 8.826, 2.007], [11.766, 11.047, 9.936], [13.519, 10.651, 1.938], [10.019, 5.626, 3.193], [13.316, 4.235, 1.97], [9.761, 9.55, 3.506], [8.696, 11.212, 7.718], [2.254, 7.321, 5.833], [1.592, 10.804, 12.403], [2.674, 3.703, 11.092], [6.596, 4.43, 13.58]]}}, "structure_relaxed_by_dft": {"cubic_cell_side_angstrom": 13.906, "positions_angstrom": {"As": [[10.45, 4.139, 9.811], [2.638, 0.095, 10.438], [2.471, 13.494, 4.495], [8.128, 12.904, 3.506], [8.912, 7.172, 6.938], [13.507, 1.891, 5.332], [5.206, 1.659, 2.138], [1.07, 0.803, 1.805], [6.63, 7.487, 3.405], [0.551, 4.46, 7.804], [8.329, 9.287, 11.462], [9.138, 2.413, 1.024], [3.766, 6.283, 8.578], [11.074, 13.217, 0.913], [1.96, 1.367, 8.37], [7.392, 5.34, 7.489], [5.328, 6.503, 6.692], [7.335, 7.568, 1.045], [7.569, 5.798, 9.931], [12.179, 7.285, 5.907], [9.627, 10.3, 13.31], [12.89, 4.248, 5.851], [6.398, 13.067, 10.255], [10.838, 1.241, 2.32], [12.965, 4.767, 12.006], [5.873, 9.396, 8.696]], "Ge": [[3.337, 10.29, 7.931], [1.874, 9.376, 4.385], [7.462, 9.216, 6.782], [9.646, 1.842, 9.489], [7.435, 0.668, 1.733], [2.527, 13.332, 6.923], [11.787, 6.945, 11.812], [4.876, 11.856, 11.745], [7.595, 10.921, 9.741], [9.565, 0.784, 4.411], [11.401, 11.339, 2.754], [9.886, 8.195, 1.064], [8.267, 3.853, 2.801], [11.172, 1.488, 6.133], [5.56, 7.27, 9.928], [4.15, 3.993, 9.331], [11.88, 10.512, 12.275], [3.675, 1.424, 12.398], [5.955, 3.988, 1.905], [4.46, 12.043, 3.662], [7.018, 9.885, 4.318], [2.829, 11.452, 10.395], [2.529, 6.498, 2.33], [4.8, 5.814, 3.133], [0.703, 4.185, 13.826], [0.755, 11.691, 4.826], [13.743, 12.213, 12.6], [0.871, 5.689, 4.085], [0.502, 0.493, 11.583], [0.316, 6.9, 7.342], [6.086, 9.778, 12.492], [12.92, 3.831, 9.733], [6.054, 2.379, 12.295], [13.504, 12.915, 0.989], [13.168, 2.132, 2.817], [10.568, 3.856, 12.429], [8.756, 6.982, 4.504], [7.539, 0.315, 12.08], [6.427, 3.596, 10.183], [1.409, 1.832, 13.49], [12.369, 9.12, 8.914], [5.507, 1.689, 4.7]], "Se": [[4.153, 13.228, 13.597], [4.548, 12.464, 7.782], [2.618, 5.587, 0.109], [4.632, 7.906, 12.006], [10.545, 0.174, 7.99], [4.002, 2.309, 7.615], [9.838, 0.653, 11.572], [12.907, 1.431, 10.008], [10.598, 3.754, 6.573], [7.418, 2.006, 8.658], [11.0, 7.284, 9.572], [0.818, 11.678, 7.289], [7.71, 12.877, 0.113], [7.94, 2.597, 4.882], [0.696, 8.318, 9.196], [6.331, 13.202, 5.116], [4.096, 10.079, 5.201], [13.228, 7.626, 3.779], [13.244, 8.544, 12.663], [9.794, 6.299, 12.907], [6.228, 9.711, 0.951], [4.582, 4.694, 5.252], [12.423, 12.612, 4.654], [11.903, 9.565, 6.635], [2.507, 8.86, 2.112], [11.796, 11.131, 9.935], [13.705, 10.741, 1.909], [9.996, 5.436, 3.149], [13.151, 4.379, 1.847], [9.453, 9.182, 3.809], [8.755, 11.08, 7.654], [2.156, 7.282, 5.766], [1.681, 10.759, 12.449], [2.496, 3.7, 10.926], [6.484, 4.408, 13.516]]}}, "run_times": ["melt and quench on a learned NEP in LAMMPS, and an anneal on PET-MAD-S 1.6, 6 runs (97 to 103 atoms): 805 to 1,254 s each on 4 vCPUs (AMD EPYC, Intel Xeon).", "r²SCAN+rVV10 relaxation in VASP, 6 runs (97 to 103 atoms): 461 to 1,776 s each on 16 vCPUs (AMD EPYC, Intel Xeon).", "r²SCAN response to a field in VASP, 4 runs (97 to 103 atoms): 1,574 to 2,374 s each on 16 vCPUs (AMD EPYC, Intel Xeon).", "r²SCAN+rVV10 force constants in VASP, 4 runs (97 to 103 atoms): 390 to 998 s each on 16 vCPUs (AMD EPYC, Intel Xeon).", "r²SCAN+rVV10 elastic constants in VASP, 6 runs (97 to 103 atoms): 551 to 1,034 s each on 16 vCPUs (AMD EPYC, Intel Xeon).", "HSE06 levels in VASP, 4 runs (97 to 103 atoms): 134 to 203 s each on 16 vCPUs (AMD EPYC, Intel Xeon).", "r²SCAN optical spectrum in VASP, 4 runs (97 to 103 atoms): 372 to 501 s each on 16 vCPUs (AMD EPYC)."]}